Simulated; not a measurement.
{"formula": "Cr3B7O13Br", "space_group": "F-43c", "property": "Bader charges", "method": {"name": "r²SCAN+U (U = 1 eV on Cr), with Bader's analysis of the density", "program": "our DFT code", "known_error": "In our tests on over 100 crystals, our DFT code's and VASP's mean charges of an element differed by 0.01 e in the median, and by about 0.3 e at most, in perchlorates, where our DFT code's match a calculation with all the electrons."}, "notes": ["Sites are numbered by element in the order of the structure's list, and are given only where an element's atoms differ by 0.05 e or more.", "A Bader charge is not an oxidation state: in a salt it's usually smaller, and in an alloy it also counts how the atoms share the space.", "Our own script averages the atoms' charges, and gives any maximum of the density on a bond between two like atoms of a non-metal or metalloid to those atoms.", "The remaining notes are on the crystal's structure and ground state.", "In our tests on oxides, the gap in r²SCAN with a U missed measured ones by 0.5 eV on average, and was about as often too wide as too narrow.", "r²SCAN+U can choose the wrong magnetic order, or give one to a crystal that really has none."], "caution": "The crystal's structure or ground state is in some doubt; see the notes after the results.", "structure": {"cell": {"a": 12.141}, "sites": [["Cr", "24c", 0, 0.25, 0.25], ["B", "24d", 0.25, 0, 0], ["B", "32e", 0.0799, 0.0799, 0.0799], ["O", "8a", 0, 0, 0], ["O", "96h", 0.0191, 0.0963, 0.1797], ["Br", "8b", 0.25, 0.25, 0.25]], "relaxed_in": "r²SCAN+U (U = 1 eV on Cr)", "starting_structure": "a measured one from the Crystallography Open Database"}, "values": {"mean_charges_e": {"Cr": 1.51, "B": 2.43, "O": -1.6, "Br": -0.77}, "charges_of_unlike_sites_e": {"O1": -1.55, "O2": -1.6}, "mean_basin_volumes_Å3": {"Cr": 11.4, "B": 1.2, "O": 11.5, "Br": 31.4}}, "ground_state": {"method": "r²SCAN+U", "program": "our DFT code", "energy_above_hull_meV_per_atom": 0, "magnetic_order": "antiferromagnetic"}, "notes_on_the_results": {"notes": ["The remaining notes are on the crystal's structure and ground state.", "The lowest calculated mixture of competing phases rests on the fitted energy of Cr, with which that metal's compounds are usually off by 0.1 eV for each of its atoms, and seldom by over 0.3. Alloys and other metal-rich compounds of Cr are left out in r²SCAN+U, and one of them might lower the mixture."]}, "run_times": {"this_property": ["Our DFT code, r²SCAN+U single point with Bader charges (48 atoms, 5×5×5 k-mesh, spin-polarised): 1.8 min on 16 vCPUs (AMD EPYC)."]}}